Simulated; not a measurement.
{"formula": "Dy2Tc2O7", "space_group": "Fd-3m", "property": "infrared spectrum", "method": {"name": "r²SCAN, from the harmonic vibrations at Γ and the Born charges, with those charges from Berry phases, and with the electronic permittivity in HSE06", "program": "our DFT code", "known_error": "In our tests of r²SCAN on 200 measured infrared and Raman lines of 41 crystals, half of the frequencies were within 1.6% and nine in ten within 7%, soft ones worst, but no intensity was compared with a measurement; none of those tests used our PAW files with 4f in the core or was on a magnet."}, "notes": ["By symmetry, the optical modes are A1g + Eg + 4T2g, seen in Raman spectra alone; 7T1u, seen in infrared spectra alone; and 3A2u + 3Eu + 2T1g + 4T2u, seen in neither.", "Only a few kinds of bond are examined in naming a mode's motion, so it may also stretch others.", "The magnetic order has less symmetry than the atoms, and the modes are averaged over its domains, so any splitting that it causes is left out.", "The lines are at their harmonic, transverse frequencies. Stability away from Γ wasn't calculated. Intensities are areas, averaged over directions and for a mole of the formula as it's written. A relative one has the largest as 100, and is null where symmetry forbids the line. Only the main shares of the kinetic energy are given.", "The remaining notes are on the crystal's structure and ground state.", "Dy is calculated as trivalent, with its 4f electrons held in the core, so their moment and levels are left out. Its PAW file is pslibrary's, regenerated with an added f projector that was set by agreement with VASP.", "r²SCAN can choose the wrong magnetic order, or give one to a crystal that really has none."], "caution": "Some of these results are doubtful; see the notes after them.", "values": {"infrared_active_lines": 7, "strongest_line_cm-1": 383, "its_intensity_km_per_mol": 5838, "total_intensity_km_per_mol": 12779, "highest_polar_longitudinal_frequency_cm-1": 719, "lines": [{"frequency_cm-1": 59, "symmetry": "T2u", "relative_intensity": null, "raman_active": false, "kinetic_energy": "Dy 100%"}, {"frequency_cm-1": 93, "symmetry": "Eu", "relative_intensity": null, "raman_active": false, "kinetic_energy": "Dy 90%"}, {"frequency_cm-1": 108, "symmetry": "T1u", "relative_intensity": 7, "raman_active": false, "kinetic_energy": "Tc 46%, Dy 42%"}, {"frequency_cm-1": 136, "symmetry": "T1u", "relative_intensity": 2, "raman_active": false, "kinetic_energy": "Dy 92%"}, {"frequency_cm-1": 184, "symmetry": "T2u", "relative_intensity": null, "raman_active": false, "kinetic_energy": "Tc 90%"}, {"frequency_cm-1": 191, "symmetry": "Eu", "relative_intensity": null, "raman_active": false, "kinetic_energy": "O 48%, Tc 44%"}, {"frequency_cm-1": 223, "symmetry": "T1u", "relative_intensity": 13, "raman_active": false, "kinetic_energy": "Tc 64%, O 30%"}, {"frequency_cm-1": 237, "symmetry": "A2u", "relative_intensity": null, "raman_active": false, "kinetic_energy": "Dy 86%"}, {"frequency_cm-1": 256, "symmetry": "T1g", "relative_intensity": null, "raman_active": false, "kinetic_energy": "O 100%"}, {"frequency_cm-1": 277, "symmetry": "T1u", "relative_intensity": 0, "raman_active": false, "kinetic_energy": "O 98%"}, {"frequency_cm-1": 277, "symmetry": "A2u", "relative_intensity": null, "raman_active": false, "kinetic_energy": "Tc 98%"}, {"frequency_cm-1": 317, "symmetry": "T2g", "relative_intensity": null, "raman_active": true, "kinetic_energy": "O 100%"}, {"frequency_cm-1": 335, "symmetry": "T2u", "relative_intensity": null, "raman_active": false, "kinetic_energy": "O 94%"}, {"frequency_cm-1": 363, "symmetry": "Eg", "relative_intensity": null, "raman_active": true, "kinetic_energy": "O 100%"}, {"frequency_cm-1": 368, "symmetry": "A2u", "relative_intensity": null, "raman_active": false, "kinetic_energy": "O 86%"}, {"frequency_cm-1": 383, "symmetry": "T1u", "relative_intensity": 100, "raman_active": false, "kinetic_energy": "O 64%, Tc 30%"}, {"frequency_cm-1": 423, "symmetry": "T2g", "relative_intensity": null, "raman_active": true, "kinetic_energy": "O 100%"}, {"frequency_cm-1": 443, "symmetry": "Eu", "relative_intensity": null, "raman_active": false, "kinetic_energy": "O 51%, Tc 47%", "motion": "stretches Tc–O"}, {"frequency_cm-1": 453, "symmetry": "T1u", "relative_intensity": 27, "raman_active": false, "kinetic_energy": "O 83%, Tc 16%", "motion": "stretches Tc–O"}, {"frequency_cm-1": 491, "symmetry": "A1g", "relative_intensity": null, "raman_active": true, "kinetic_energy": "O 100%"}, {"frequency_cm-1": 539, "symmetry": "T1u", "relative_intensity": 70, "raman_active": false, "kinetic_energy": "O 91%", "motion": "stretches Tc–O"}, {"frequency_cm-1": 564, "symmetry": "T2g", "relative_intensity": null, "raman_active": true, "kinetic_energy": "O 100%"}, {"frequency_cm-1": 605, "symmetry": "T2u", "relative_intensity": null, "raman_active": false, "kinetic_energy": "O 97%", "motion": "stretches Tc–O"}, {"frequency_cm-1": 630, "symmetry": "T1g", "relative_intensity": null, "raman_active": false, "kinetic_energy": "O 100%", "motion": "stretches Tc–O"}, {"frequency_cm-1": 746, "symmetry": "T2g", "relative_intensity": null, "raman_active": true, "kinetic_energy": "O 100%", "motion": "stretches Tc–O"}]}, "structure": {"origin_choice": 2, "cell": {"a": 10.21}, "sites": [["Dy", "16c", 0, 0, 0], ["Tc", "16d", 0.5, 0.5, 0.5], ["O", "8a", 0.125, 0.125, 0.125], ["O", "48f", 0.4132, 0.125, 0.125]], "relaxed_in": "r²SCAN", "starting_structure": "a calculated one from the Materials Project"}, "ground_state": {"method": "r²SCAN", "program": "our DFT code", "energy_above_hull_meV_per_atom": 0, "magnetic_order_without_4f_moments": "antiferromagnetic"}, "notes_on_the_results": {"notes": ["The field's k-mesh was a little too coarse. So HSE06's response is corrected by half of the change that PBEsol+U shows from that mesh to a converged one, since HSE06's electronic permittivity changed by about that share in our tests. Uncorrected, the mean electronic permittivity is 5.18. In our tests HSE06's electronic permittivity was 5% below the measured one in MnO, and 7 to 25% below PBEsol+U's in four oxides.", "The Born charges, as means over directions and each element's atoms, are 3.98 for Dy, 5.32 for Tc and −2.66 for O. A line's dipole needn't follow from the mean Born charges, since their principal values run from −4.25 to −1.57 for O. A flat surface's strongest phonon polariton, at which the permittivity is −1, lies at 686 cm⁻¹, and most of its motion is that of lines of higher frequency than the one at 383 cm⁻¹.", "The remaining notes are on the crystal's structure and ground state.", "In its magnetic order, a distortion shifts atoms by up to 0.01 Å, which is averaged out in the structure that is given.", "Without a U, the gap in r²SCAN of a compound with moments on an open d shell can be several times too narrow."]}, "run_times": {"this_property": ["Our DFT code, r²SCAN finite-difference Γ-point phonons with their ground state (44 atoms, 36 k-points, spin-polarised): 34 min on 16 vCPUs (AMD EPYC).", "Our DFT code, r²SCAN single point with Berry-phase polarisation, 18 runs (44 atoms, 48 k-points, spin-polarised): 25 to 72 s each on 16 vCPUs (AMD EPYC), summing to 18 min.", "Our DFT code, HSE06 single point (44 atoms, 8 k-points, spin-polarised): 6.0 min on 16 vCPUs (AMD EPYC).", "Our DFT code, HSE06 DFPT permittivity and Born charges with their ground state (44 atoms, 8 k-points, spin-polarised): 29 min on 32 vCPUs (AMD EPYC).", "Our DFT code, PBEsol+U single point (44 atoms, 36 k-points, spin-polarised): 71 s on 4 vCPUs (AMD EPYC).", "Our DFT code, PBEsol+U single point (44 atoms, 72 k-points, spin-polarised): 33 s on 16 vCPUs (AMD EPYC).", "Our DFT code, PBEsol+U single point with band energies, 2 runs (44 atoms, 72 k-points, spin-polarised): 44 s (bands at 6 k-points) and 89 s (bands at 29 k-points) on 16 vCPUs (AMD EPYC).", "Our DFT code, PBEsol+U DFPT permittivity and Born charges with their ground state (44 atoms, 8 k-points, spin-polarised): 3.2 min on 16 vCPUs (AMD EPYC).", "Our DFT code, PBEsol+U DFPT permittivity and Born charges with their ground state (44 atoms, 36 k-points, 144-point k-mesh for the field's response in a reduced basis, spin-polarised): 8.4 min on 32 vCPUs (AMD EPYC).", "Together these used 37 vCPU-hours."]}}